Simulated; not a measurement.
{"what": "Modifying a surface, as before an etch: added F, on bare Pd(111)", "coverage": "18 F atoms in the cell, which is 22.9 per nm², or 3/2 for each (1×1) cell of the unreconstructed face", "series": "The coverage changes, through 1, 3, 4, 6, 9, 12, 18 and 24 in the cell.", "method": "Plane-wave PAW DFT in our DFT code, with a smooth cutoff centred on 570 eV, a shifted 4×4 mesh, a dipole correction, and Gaussian smearing of 0.2 eV, extrapolated to zero. Slabs and gases were relaxed in r²SCAN+rVV10. RPBE and rev-vdW-DF2 are single points on the r²SCAN+rVV10 structures and lattice, and of those only rev-vdW-DF2 has dispersion. The cell keeps the untreated lattice, so a modified layer can be strained. Energies have no zero-point, thermal or spin–orbit terms, and none is a barrier. Each slab's energy had a search for lower electronic states, spin-polarised ones included. Each gas is the lowest of a few shapes, in each functional's own lowest spin, which needn't be the measured ground state.", "starting_surface": "Pd₆₀, over 78.6 Å². The slab was cut from the bulk crystal, with 5 atomic layers. The lowest 2 are held at the bulk's places.", "search": "Basin hopping with short anneals, on the learned potentials PET-MAD-XS and PET-MAD-S (1.6), which have no spin, tried 20,752 structures, with the added atoms on the surface, in its bonds and beneath it. From the lowest, 200 more were tried on another learned potential. The lowest structures with other added elements were also tried here, first on a learned potential. The surface's own atoms could move, but none was added or lost. A structure didn't count if a molecule had come off, if two like added atoms had bonded, if one lay among the held atoms, or if it stood over 6 Å above the starting top. DFT calculated 20 of them and relaxed 3, with PET-MAD-S choosing the optimiser's steps. The lowest in this cell needn't be the real surface's form, nor one that it can reach.", "known_errors": "This kind's check against measurements passed for structures, and missed for energies and levels. In r²SCAN+rVV10, 25 bond lengths of adatoms on metals, Si and Ge were off by a mean 1.3% (0.03 Å), and the commonest site was right in all 30 layers, though for I on Ni(100) the lowest structure was a rebuilt one, and not the measured overlayer. It overbound H, O, Cl and I on metals by a mean 12% of the bond to the free atom (0.41 eV in 14 cases, against a mark of 8%), and by 28% in the four with a halogen. On those 14, rev-vdW-DF2 erred by 12% and RPBE by 5%. They take the lowest calculated coverage, which can be below the measured one. In r²SCAN+rVV10, eight changes of a work function, ionisation energy or electron affinity were off by a mean 38% (0.51 eV, against a mark of 25%), and 11 of 12 measured signs were right. The largest error was 87% (2.6 eV), for O on diamond, where the search found a rebuilt layer that the real surface needn't have. Against nine measured enthalpies of reactions among main-group gases, the bare electronic energies were off by a mean 2% (0.16 eV) in r²SCAN+rVV10, 8% in RPBE, 5% in rev-vdW-DF2 and 2% in HSE06. Against four of tungsten's fluorides, which also lack spin–orbit coupling, r²SCAN+rVV10 overbound by a mean 7% (0.9 eV). Removal energies haven't been checked against measurements, and aren't etch rates. They can jump by several eV between coverages, with how well the hole heals. Of about 1,600 whose remaining atoms another calculation also reached, a fifth were over 10% lower with the rest in its lowest known form. RPBE's removal energies can be far below the others'. In one test each on Si, TiN and HfO₂, relaxing the slabs in RPBE at its own volume raised them by 1, 5 and 19% (up to 0.65 eV), which closed under a fifth of that difference. A second search, twice as hard and from another seed, ended over 0.05 eV a cell above or below the first in 3 of 78 plain overlayers, and in 33 of 76 rebuilt layers. Those 33 differed by a median 3% of the mean reaction energy (0.04 eV), and four by over 10%. On the same structures and one k-point, VASP differed from our DFT code by a mean 0.7% in both 173 reaction energies (0.01 eV) and 100 removal energies (0.03 eV). Lower structures can still have been missed. A rebuilt layer's shift of levels depends on the structure that its search ended in, which all the methods share. In 76 such layers a second search moved it by a mean 22% (0.24 eV) in r²SCAN+rVV10, and by up to 2 eV, with a change of sign. It moved 78 plain overlayers' shifts by a mean 4%, and seven of those by 0.05 to 0.5 eV.", "doubts": ["Some of these results are doubtful; see the notes after them."], "lowest_structure_in_r²SCAN+rVV10": "Back bonds broken in the cell: 41. Added atoms that lie beneath a neighbour: 7. Atoms other than H, N, O, S and halogens that lie over 1.2 Å from the starting places that they best match: 6 Pd (up to 3.9 Å; 4 lifted by over 1.5 Å, and at most 2.8). New bonds among the surface's own atoms: 1 Pd–Pd.", "reaction_energies_eV (negative is downhill)": [{"reaction": "1/2 F₂(g) → F(surface)", "mean_from_the_starting_surface": {"r²SCAN+rVV10": -2.15, "RPBE": -1.57, "rev-vdW-DF2": -1.86}, "methods_on_its_sign": "they agree", "mean_from_12_to_18_in_the_cell": {"r²SCAN+rVV10": -1.98, "RPBE": -1.33, "rev-vdW-DF2": -1.69}}, {"reaction": "F(g) → F(surface)", "mean_from_the_starting_surface": {"r²SCAN+rVV10": -3.01, "RPBE": -2.54, "rev-vdW-DF2": -3.04}, "methods_on_its_sign": "they agree"}, {"reaction": "HF(g) → F(surface) + 1/2 H₂(g)", "mean_from_the_starting_surface": {"r²SCAN+rVV10": 0.67, "RPBE": 1.13, "rev-vdW-DF2": 0.85}, "methods_on_its_sign": "they agree"}], "taking_off_an_atom": {"about": "The energy to take one atom of the surface into the gas, alone or with ligands from within 5 Å. PET-MAD-S ranked up to 12 unlike atoms that have enough within that reach, mostly with only their own and the nearest others, and DFT relaxed what the easiest of those left behind. That had no further search, so each value is an upper bound on its reaction's energy in this cell. A lone atom was taken from a modified site. Bonds and moves are net changes, since a like atom can drop into the hole. Only these products were tried.", "from_this_surface": [{"leaves_as": "Pd(g)", "its_unpaired_electrons_in_r²SCAN+rVV10": 0, "energy_eV": {"r²SCAN+rVV10": 4.51, "RPBE": 2.7, "rev-vdW-DF2": 4.02}, "methods_on_the_sign": "they agree", "bonds_cut": {"Pd–F": 2, "Pd–Pd": 4}, "net_bonds_gained_by_the_rest": {"Pd–Pd": 3, "Pd–F": -2}, "atoms_tried": 12, "largest_move_of_the_rest_Å": 0.96, "doubts": ["Some of these results are doubtful; see the notes after them."], "notes_on_the_results": {"doubts": ["It's magnetic in r²SCAN+rVV10 (23.2 μB over all atoms) but hardly or not at all in RPBE, so that may be r²SCAN's known excess of magnetism.", "In RPBE the program warned of: unconfirmed state.", "In rev-vdW-DF2 the program warned of: unconfirmed state."]}}, {"leaves_as": "PdF₂(g)", "its_unpaired_electrons_in_r²SCAN+rVV10": 2, "energy_eV": {"r²SCAN+rVV10": 3.45, "RPBE": 0.9, "rev-vdW-DF2": 2.5}, "methods_on_the_sign": "they agree", "bonds_cut": {"Pd–Pd": 1, "Pd–F": 4}, "its_ligands": "It had 2 of its 2 ligands already.", "atoms_tried": 12, "largest_move_of_the_rest_Å": 1.88, "doubts": ["Some of these results are doubtful; see the notes after them."], "notes_on_the_results": {"doubts": ["It's magnetic in r²SCAN+rVV10 (20.9 μB over all atoms) but hardly or not at all in RPBE, so that may be r²SCAN's known excess of magnetism.", "In r²SCAN+rVV10 the program warned of: unconfirmed state.", "In RPBE the program warned of: unconfirmed state.", "In rev-vdW-DF2 the program warned of: unconfirmed state."]}}], "from_the_starting_surface": [{"leaves_as": "Pd(g)", "its_unpaired_electrons_in_r²SCAN+rVV10": 0, "energy_eV": {"r²SCAN+rVV10": 5.48, "RPBE": 3.9, "rev-vdW-DF2": 4.99}, "methods_on_the_sign": "they agree", "bonds_cut": {"Pd–Pd": 9}, "atoms_tried": 1, "largest_move_of_the_rest_Å": 0.06, "doubts": ["Some of these results are doubtful; see the notes after them."], "notes_on_the_results": {"doubts": ["It's magnetic in r²SCAN+rVV10 (23.8 μB over all atoms) but hardly or not at all in RPBE, so that may be r²SCAN's known excess of magnetism.", "In r²SCAN+rVV10 the program warned of: unconfirmed state.", "In RPBE the program warned of: unconfirmed state.", "In rev-vdW-DF2 the program warned of: unconfirmed state."]}}]}, "the_modified_layer": {"about": "All in r²SCAN+rVV10, as means over each group. For the surface's own atoms, two numbers are the values before and after the modification. Bonds are judged by distance. A back bond joins two of the starting surface's atoms, other than H and terminal groups, and counts as broken once it's 25% longer or another atom has gone into it. ICOHP (more negative for a stronger covalent bond, and not a bond energy) and the bond order ICOBI come from our DFT code's own, still provisional projection, and compare only between bonds of the same elements. Bader's charges are left out where their basins are in doubt. Löwdin's depend on the projection, and show only trends.", "added_atoms": [{"atoms": "10 F, bonded to 2 Pd", "height_over_those_Å": 0.57, "Bader_charge_e": -0.58, "Löwdin_charge_e": -0.5, "F–Pd": {"length_Å": 2.011, "range_Å": [1.92, 2.21], "ICOHP_eV": -2.4, "ICOBI": 0.32}}, {"atoms": "4 F, bonded to 3 Pd, with at least one of those over 0.6 Å above it", "height_over_those_Å": 0.23, "Bader_charge_e": -0.64, "Löwdin_charge_e": -0.55, "F–Pd": {"length_Å": 2.163, "range_Å": [1.98, 2.25], "ICOHP_eV": -1.43, "ICOBI": 0.17}}, {"atoms": "2 F, bonded to 2 Pd, with at least one of those over 0.6 Å above it", "height_over_those_Å": 0.48, "Bader_charge_e": -0.6, "Löwdin_charge_e": -0.51, "F–Pd": {"length_Å": 2.084, "range_Å": [1.94, 2.3], "ICOHP_eV": -1.99, "ICOBI": 0.27}}, {"atoms": "1 F, bonded to 4 Pd, with at least one of those over 0.6 Å above it", "height_over_those_Å": 0.14, "Bader_charge_e": -0.67, "Löwdin_charge_e": -0.58, "F–Pd": {"length_Å": 2.236, "range_Å": [2.17, 2.28], "ICOHP_eV": -1.05, "ICOBI": 0.12}}, {"atoms": "1 F, bonded to 3 Pd", "height_over_those_Å": 0.63, "Bader_charge_e": -0.64, "Löwdin_charge_e": -0.56, "F–Pd": {"length_Å": 2.187, "range_Å": [2.16, 2.23], "ICOHP_eV": -1.24, "ICOBI": 0.14}}], "lowest_and_highest_added_atom_over_the_starting_top_Å": [-0.13, 3.7], "mean_distance_to_the_nearest_like_added_atom_Å": {"F": 2.58}, "the_surface's_atoms": [{"atoms": "8 Pd, bonded to 1 F of the added atoms", "rise_Å": 0.04, "Bader_charge_e": [0.01, 0.2], "change_of_Löwdin_charge_e": 0.16, "size_of_the_Hirshfeld_moment_μB": [0.42, 0.39], "back_bonds_an_atom": {"before": 11.2, "kept": 9.2, "broken": 2.0}, "kept_back_bonds": {"to": "Pd", "length_Å": [2.751, 2.797], "ICOHP_eV": [-0.87, -0.87], "ICOBI": [0.147, 0.162]}}, {"atoms": "3 Pd, bonded to 2 F of the added atoms", "rise_Å": 0.12, "Bader_charge_e": [-0.04, 0.42], "change_of_Löwdin_charge_e": 0.38, "size_of_the_Hirshfeld_moment_μB": [0.35, 0.11], "back_bonds_an_atom": {"before": 9.0, "kept": 6.3, "broken": 2.7, "new": {"Pd": 0.3}}, "kept_back_bonds": {"to": "Pd", "length_Å": [2.755, 2.851], "ICOHP_eV": [-0.89, -0.94], "ICOBI": [0.167, 0.208]}}, {"atoms": "1 Pd, bonded to 3 F of the added atoms", "rise_Å": 0.2, "Bader_charge_e": [-0.04, 0.56], "change_of_Löwdin_charge_e": 0.51, "size_of_the_Hirshfeld_moment_μB": [0.35, 0.27], "back_bonds_an_atom": {"before": 9.0, "kept": 6.0, "broken": 3.0}, "kept_back_bonds": {"to": "Pd", "length_Å": [2.755, 2.892], "ICOHP_eV": [-0.89, -0.95], "ICOBI": [0.166, 0.225]}}, {"atoms": "1 Pd, bonded to 4 F of the added atoms", "rise_Å": 1.22, "Bader_charge_e": [-0.04, 1.22], "change_of_Löwdin_charge_e": 1.03, "size_of_the_Hirshfeld_moment_μB": [0.35, 0.08], "back_bonds_an_atom": {"before": 9.0, "kept": 0.0, "broken": 9.0, "new": {"Pd": 1.0}}}, {"atoms": "4 lifted Pd, bonded to 4 F of the added atoms", "rise_Å": 2.8, "Bader_charge_e": [-0.04, 1.18], "change_of_Löwdin_charge_e": 0.99, "size_of_the_Hirshfeld_moment_μB": [0.35, 0.06], "back_bonds_an_atom": {"before": 9.0, "kept": 1.0, "broken": 8.0}, "kept_back_bonds": {"to": "Pd", "length_Å": [2.751, 2.79], "ICOHP_eV": [-0.96, -0.71], "ICOBI": [0.18, 0.131]}}, {"atoms": "1 Pd, bonded to 6 F of the added atoms", "rise_Å": 1.24, "Bader_charge_e": [-0.04, 1.38], "change_of_Löwdin_charge_e": 1.2, "size_of_the_Hirshfeld_moment_μB": [0.35, 1.43], "back_bonds_an_atom": {"before": 9.0, "kept": 0.0, "broken": 9.0}}], "broken_back_bonds_in_the_cell": 41, "the_cell's_net_and_summed_absolute_moments_μB": {"before": [24.22, 24.2], "after": [22.1, 22.2]}}, "levels_eV": {"work_function_before_and_after": {"r²SCAN+rVV10": [5.26, 6.32], "RPBE": [5.03, 5.93], "rev-vdW-DF2": [5.5, 6.33]}, "its_change": {"r²SCAN+rVV10": 1.06, "RPBE": 0.9, "rev-vdW-DF2": 0.83}}, "other_structures": {"others_that_r²SCAN+rVV10_relaxed_to_within_0.01_to_0.2_eV_a_cell": 0}, "structure": {"about": "Relaxed in r²SCAN+rVV10, in Cartesian Å, and without its 36 deepest atoms.", "cell": [[9.529, 0.0, 0.0], [-4.765, 8.253, 0.0], [0.0, 0.0, 28.0]], "added": ["F 1.52 6.90 14.68", "F 2.03 4.40 14.43", "F 4.28 0.20 14.43", "F 4.03 2.70 14.34", "F 5.88 4.80 13.49", "F -3.13 7.96 13.48", "F 8.04 0.73 13.42", "F 3.72 6.43 13.40", "F -0.76 3.89 13.39", "F -1.09 6.41 13.19", "F 1.26 2.31 13.17", "F 5.86 1.91 12.60", "F 3.18 5.48 10.99", "F 1.00 1.00 10.95", "F -1.23 2.94 10.95", "F -3.60 6.63 10.94", "F 5.61 3.84 10.92", "F 3.04 8.17 10.85"], "others": ["Pd 0.46 5.43 13.81", "Pd 3.91 4.56 13.78", "Pd 2.78 1.25 13.75", "Pd 6.14 0.37 13.75", "Pd 4.68 7.88 12.22", "Pd 7.14 3.93 12.20", "Pd 3.46 3.35 11.20", "Pd 0.98 3.21 11.17", "Pd 3.26 0.77 11.12", "Pd 1.03 5.79 11.11", "Pd -1.41 6.29 11.08", "Pd 5.68 0.24 11.02", "Pd 0.77 4.16 8.78", "Pd 5.56 6.86 8.77", "Pd 0.73 6.93 8.77", "Pd 3.15 5.51 8.76", "Pd 7.92 2.74 8.74", "Pd 5.54 4.12 8.72", "Pd 3.13 2.74 8.72", "Pd 0.78 1.38 8.71", "Pd 3.16 8.25 8.71", "Pd -1.61 8.23 8.70", "Pd 5.50 1.41 8.70", "Pd -1.61 5.48 8.69"]}, "notes_on_the_results": {"doubts": ["It's magnetic in r²SCAN+rVV10 (22.2 μB over all atoms) but hardly or not at all in RPBE, so that may be r²SCAN's known excess of magnetism.", "Of the starting surface: It's magnetic in r²SCAN+rVV10 (24.2 μB over all atoms) but hardly or not at all in RPBE, so that may be r²SCAN's known excess of magnetism."]}, "run_times": ["r²SCAN+rVV10 relaxation of the starting surface in our DFT code, with other functionals' single points (60 atoms): 1,795 s on 16 vCPUs (AMD EPYC).", "r²SCAN+rVV10 relaxations of a gas in our DFT code, with other functionals' single points, 6 runs (1 to 3 atoms): 29 to 1,939 s each on 8 vCPUs (AMD EPYC, Intel Xeon).", "relaxations with the treatment undone, on the learned potential PET-MAD-S (1.6): 23 s on 32 vCPUs (AMD EPYC 9755).", "r²SCAN+rVV10 relaxations of the surfaces that products leave behind, in our DFT code, with other functionals' single points, 2 runs (59 to 77 atoms): 1,076 to 5,252 s each on 32 vCPUs (AMD EPYC).", "basin hopping on the learned potentials PET-MAD-XS and PET-MAD-S (1.6), 2 runs (78 atoms): 1,886 to 4,305 s each on 16 vCPUs (AMD EPYC).", "random changes to structures, with no calculation: 9 s on 4 vCPUs (AMD EPYC).", "relaxations with a learned potential, and not DFT, 2 runs (78 atoms): 2 to 24 s each on one shared H100.", "r²SCAN+rVV10 relaxations of a coverage's candidates in our DFT code, with other functionals' single points (78 atoms): 7,719 s on 32 vCPUs (Intel Xeon 6975P-C)."]}